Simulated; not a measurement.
{"formula": "CaSi2B2O8", "space_group": "P-1", "property": "band gap under pressure", "method": {"name": "r²SCAN, from cells of slightly less and more volume with the shape and atoms relaxed, at 0 K", "program": "dft", "known_error": "In our tests of r²SCAN on nine mostly stiff crystals without moments, the gap's dE/d ln V was on average 1.0 eV from the measured one and its dE/dP 7 meV per GPa, though a soft crystal's error per GPa can be many times that."}, "notes": ["The remaining notes are on the crystal's structure and ground state.", "The gap in r²SCAN is typically 20 to 30% too narrow, by our tests."], "caution": "Some of these results are doubtful; see the notes after them.", "values": {"gap_slope_with_pressure_meV_per_GPa": 3.0, "gap_slope_with_log_volume_eV": -0.49, "least_direct_gap_slope_with_log_volume_eV": -0.97, "hydrostatic_bulk_modulus_GPa": 162}, "measured": ["Measured on CaB2Si2O8 (danburite, Pnma): bulk modulus 113.6 GPa (single crystal, isothermal, K' fixed at 4, single-crystal X-ray diffraction).", "Measured on CaB2Si2O8 (danburite, Pnma): bulk modulus 113.6 GPa (single crystal, 298 K, pressure derivative fixed at 4, single-crystal X-ray diffraction)."], "structure": {"cell": {"a": 5.65, "b": 5.676, "c": 7.011, "alpha": 104.13, "beta": 90.91, "gamma": 95.82}, "sites": [["Ca", "2i", 0.0822, 0.3171, 0.2211], ["Si", "2i", 0.3152, 0.8254, 0.5109], ["Si", "2i", 0.4344, 0.9054, 0.1564], ["B", "2i", 0.0576, 0.2036, 0.7691], ["B", "2i", 0.3829, 0.5268, 0.7759], ["O", "2i", 0.0406, 0.7621, 0.4113], ["O", "2i", 0.1295, 0.8798, 0.109], ["O", "2i", 0.1906, 0.4353, 0.8792], ["O", "2i", 0.2422, 0.0202, 0.7376], ["O", "2i", 0.3014, 0.5797, 0.6021], ["O", "2i", 0.3873, 0.074, 0.3947], ["O", "2i", 0.4276, 0.6434, 0.2571], ["O", "2i", 0.4897, 0.2103, 0.0829]], "relaxed_in": "r²SCAN", "starting_structure": "a calculated one from the Materials Cloud three-dimensional crystals database, as copied in the data set Massive Atomic Diversity"}, "ground_state": {"method": "r²SCAN", "program": "dft", "energy_above_hull_meV_per_atom": 159, "band_gap_eV": 6.74, "magnetic_order": "none"}, "notes_on_the_results": {"notes": ["With 2% less and more volume (steps of 0.02 in ln V), and the shape and atoms relaxed, the pressure changes by +3.59 and −2.87 GPa, which is a bulk modulus of 162 GPa. Each 1% of volume changes a by 0.33%, b by 0.22% and c by 0.37%, and the angles too.", "The r²SCAN gap changes by +12 meV when squeezed and by −8 meV when stretched, so dE/d ln V is −0.49 eV and dE/dP is 3.0 meV per GPa.", "The least direct gap changes by +21 meV when squeezed and by −17 meV when stretched, so its dE/d ln V is −0.97 eV and its dE/dP is 6.0 meV per GPa.", "A slope of under 1 eV in the volume is within the method's error, so even its sign is unsure.", "The remaining notes are on the crystal's structure and ground state.", "The crystal lies 159 meV per atom above another structure of this formula, a measured one (COD 9011472) in space group Pnma."]}, "run_times": {"this_property": ["r²SCAN relaxation in a fixed cell, 11 runs (26 atoms, 196 k-points): from 33 s (5 steps) to 60 s (6 steps) on 16 vCPUs (AMD EPYC), summing to 8.5 min.", "r²SCAN single point with band energies, 3 runs (26 atoms, 48 k-points): from 10 s (bands at 75 k-points) to 17 s (bands at 99 k-points) on 16 vCPUs (AMD EPYC), summing to 39 s.", "Together these used 2.4 vCPU-hours."]}}